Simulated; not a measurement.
{"formula": "Mg2B25", "space_group": "P-4n2", "property": "electric field gradients and quadrupole couplings", "method": {"name": "r²SCAN", "program": "dft", "known_error": "In our tests on 74 crystals, none a known magnet or with a U, 83 quadrupole couplings lay typically 10% from the measured ones, but small ones can be far off, and in four salts with nearly degenerate d orbitals Fe's Mössbauer splittings were mostly 1.6 to 3 times too large."}, "notes": ["The gradients are for atoms at rest. Vzz is the tensor's principal value of largest size. A coupling is the size of eQVzz/h, for the isotope's tabulated quadrupole moment Q (Stone, IAEA, INDC(NDS)-0833, 2021). A site's number counts its element's sites in the structure's order.", "The gradients are those of the magnetic state, whose order, uneven filling of the orbitals or slight distortion can give a site a gradient or an asymmetry that the structure's symmetry forbids. Where it makes a site's atoms differ, the largest is given. An NQR line leaves out the hyperfine field of that order, which would split it.", "The remaining notes are on the crystal's structure and ground state.", "r²SCAN can give a metal moments that are too large, or that the real one lacks, and can choose the wrong order."], "caution": "Some of these results are doubtful; see the notes after them.", "values": {"sites": {"Mg1": {"Vzz_1e21_V_per_m2": 1.67, "asymmetry": 0.0, "isotope": "25Mg", "quadrupole_coupling_size_MHz": 8.03, "highest_NQR_line_MHz": 2.41}, "Mg2": {"Vzz_1e21_V_per_m2": -2.46, "asymmetry": 0.72, "isotope": "25Mg", "quadrupole_coupling_size_MHz": 11.8, "highest_NQR_line_MHz": 3.28}, "B1": {"Vzz_1e21_V_per_m2": 2.03, "asymmetry": 0.0, "Vzz_axis": "along c", "isotope": "11B", "quadrupole_coupling_size_MHz": 1.99, "highest_NQR_line_MHz": 0.995}, "B2": {"Vzz_1e21_V_per_m2": -1.07, "asymmetry": 0.7, "Vzz_axis": "towards a neighbouring B", "isotope": "11B", "quadrupole_coupling_size_MHz": 1.05, "highest_NQR_line_MHz": 0.568}, "B3": {"Vzz_1e21_V_per_m2": -0.51, "asymmetry": 0.8, "Vzz_axis": "at 45° to its shortest bond (to B)", "isotope": "11B", "quadrupole_coupling_size_MHz": 0.498, "highest_NQR_line_MHz": 0.274}, "B4": {"Vzz_1e21_V_per_m2": -1.08, "asymmetry": 0.44, "Vzz_axis": "at 17° to its shortest bond (to B)", "isotope": "11B", "quadrupole_coupling_size_MHz": 1.06, "highest_NQR_line_MHz": 0.544}, "B5": {"Vzz_1e21_V_per_m2": 0.87, "asymmetry": 0.6, "Vzz_axis": "at 67° to its shortest bond (to B)", "isotope": "11B", "quadrupole_coupling_size_MHz": 0.858, "highest_NQR_line_MHz": 0.454}, "B6": {"Vzz_1e21_V_per_m2": -0.7, "asymmetry": 0.45, "Vzz_axis": "at 56° to its shortest bond (to B)", "isotope": "11B", "quadrupole_coupling_size_MHz": 0.684, "highest_NQR_line_MHz": 0.353}, "B7": {"Vzz_1e21_V_per_m2": -1.48, "asymmetry": 0.08, "Vzz_axis": "along c (towards a neighbouring B)", "isotope": "11B", "quadrupole_coupling_size_MHz": 1.46, "highest_NQR_line_MHz": 0.728}}}, "structure": {"cell": {"a": 9.063, "c": 5.051}, "sites": [["Mg", "2a", 0, 0, 0], ["Mg", "2c", 0, 0.5, 0.25], ["B", "2b", 0, 0, 0.5], ["B", "8i", 0.0773, 0.2407, 0.9149], ["B", "8i", 0.0807, 0.3264, 0.5983], ["B", "8i", 0.0921, 0.7694, 0.0879], ["B", "8i", 0.0997, 0.6921, 0.4154], ["B", "8i", 0.1211, 0.1343, 0.619], ["B", "8i", 0.2371, 0.2527, 0.4156]], "relaxed_in": "r²SCAN", "starting_structure": "a guess, made by putting other elements into another crystal's structure, and relaxing or resizing it with learned potentials"}, "ground_state": {"method": "r²SCAN", "program": "dft", "energy_above_hull_meV_per_atom": 0, "magnetic_order": "ferromagnetic"}, "notes_on_the_results": {"notes": ["By Löwdin's projections, B1's p orbital along the axis of Vzz holds 0.74 electrons, and the two across it 0.95 each on average; B4's p orbital along the axis of Vzz holds 0.94 electrons, and the two across it 0.77 each on average; B7's p orbital along the axis of Vzz holds 0.93 electrons, and the two across it 0.73 each on average. These counts move charge from anions to cations, so they compare only between sites with like neighbours, and to about 0.03 electron. They can explain a change of tens of percent in a gradient, but no smaller one.", "At Mg1 and Mg2, a coarser mesh of k-points may change the gradient by up to a quarter, or by 0.04 × 10²¹ V/m² where it is small.", "Where the asymmetry is near 1, Vzz's sign and axis say little."]}, "run_times": {"this_property": ["r²SCAN single point with electric field gradients, 2 runs (54 atoms, spin-polarised): 43 s (250 k-points) and 66 s (128 k-points) on 16 vCPUs (AMD EPYC).", "r²SCAN single point (54 atoms, 250 k-points, spin-polarised): 2.2 min on 16 vCPUs (AMD EPYC).", "Together these used 65 vCPU-minutes."]}}